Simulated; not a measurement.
{"formula": "C10H10Cl4I2N2O2U", "space_group": "C2/m", "property": "refractive index and optical absorption", "method": {"name": "r²SCAN with spin–orbit coupling, by independent particles, with the shift that would give HSE06's gap without the coupling, and without excitons, local fields or phonons", "program": "dft", "known_error": "In our tests it missed 15 measured gaps of compounds of Tl, Pb or Bi by 0.4 eV on average, mostly too low, and eight refractive indices were 4% too high."}, "notes": ["Each transition is smeared by 0.1 eV, which limits how well an onset is placed.", "The onsets rest on HSE06's gap, which is too narrow in such crystals, and leave out excitons, which lower a real edge and so take back much of that error, or reverse it. In our two tests, that gap lay 0.3 and 0.4 eV above the measured edge of absorption.", "The remaining notes are on the crystal's structure and ground state.", "In a crystal of molecules, the gap in r²SCAN+rVV10 was typically 35 to 45% narrower than by G₀W₀ in our tests.", "With spin–orbit coupling a gap in r²SCAN+rVV10 is usually too narrow, so it needn't be nearer the real one than the gap without."], "structure": {"cell": {"a": 15.883, "b": 8.566, "c": 6.993, "beta": 103.44}, "sites": [["N", "4i", 0.4153, 0, 0.3087], ["H", "4i", 0.445, 0, 0.1932], ["H", "8j", 0.0849, 0.2585, 0.6882], ["H", "8j", 0.1597, 0.2475, 0.4089], ["U", "2a", 0, 0, 0], ["C", "4i", 0.3328, 0, 0.6077], ["C", "8j", 0.1037, 0.3622, 0.6197], ["C", "8j", 0.145, 0.3588, 0.4673], ["O", "4i", 0.0313, 0, 0.7714], ["I", "4i", 0.2634, 0, 0.8262], ["Cl", "4g", 0, 0.3099, 0], ["Cl", "4i", 0.1668, 0, 0.1893]], "relaxed_in": "r²SCAN+rVV10", "starting_structure": "a measured one from the Crystallography Open Database"}, "values": {"refractive_index_at_long_wavelengths": 1.79, "electronic_permittivity": 3.21, "refractive_index_at_589_nm": 1.84, "refractive_index_at_589_nm_by_polarisation": {"at 43° from a": 1.64, "along b": 1.83, "at 30° from c": 2.03}, "birefringence_at_long_wavelengths": 0.347, "birefringence_at_589_nm": 0.381, "abbe_number": 22, "onset_of_direct_absorption_at_1_per_μm_eV": 3.5, "onset_above_band_gap_eV": 0.14, "onset_of_direct_absorption_at_10_per_μm_eV": 4.36, "direct_absorption_at_589_nm_per_μm": 0, "efficiency_of_an_ideal_solar_cell_0.5_μm_thick_by_direct_absorption_percent": 1.0}, "ground_state": {"method": "r²SCAN+rVV10", "program": "dft", "energy_above_hull_meV_per_atom": 202, "magnetic_order": "none"}, "notes_on_the_results": {"notes": ["Every transition is moved up by 1.37 eV, which without the coupling would make the least direct gap 3.71 eV, as in HSE06. The coupling narrows r²SCAN's least direct gap by 0.28 eV, to 2.07 eV, which the shift makes 3.43 eV. It narrows r²SCAN's band gap by 0.31 eV, and the same change turns the 3.67 eV in HSE06 into 3.36 eV.", "Some polarisation reaches 1 per μm at 3.44 eV, and at 4.23 eV all of them do, a spread of 0.79 eV. The first polarisation lies along a and the last at 10° from c, 68° apart. In between, the strongest absorption falls back to 0.49 per μm, at 3.92 eV.", "Up to 10 eV, the mean ε₂, smoothed by 0.1 eV, has peaks of 2.3 at 4.7 eV, 2.5 at 6.4 eV, 2.5 at 7.2 eV and 1.8 at 8.3 eV.", "Without the coupling, by the same functional and shift, absorption would reach 1 per μm at 3.96 eV, which is 0.29 eV above its band gap of 3.67 eV; the spread between polarisations would be 0.46 eV; the index at 589 nm would be 1.86; the Abbe number would be 23.3; a film's efficiency would be 0.1%.", "Local fields, which are strong in a molecule or a molecular ion, would lower the index most along its bonds, and can halve the birefringence, though they hardly changed a carbonate's. With an empty 5f shell, the real absorption can begin far under HSE06's gap. UO₃'s begins about 1 eV under it (Wei et al., Chem. Sci. 16, 6744, 2025), and uranyl salts absorb from 2.5 eV (Skrodzki et al., Sci. Rep. 8, 11629, 2018), though our HSE06 gives UO₂F₂ a gap of 5.0 eV. r²SCAN misplaces the f levels of uranium, so the transitions from or to them are unreliable.", "A uranyl group also absorbs light from about 2.5 eV (Skrodzki et al., 2018, Sci. Rep. 8, 11629), by an excitation within the group, which a band gap leaves out."]}, "run_times": {"this_property": ["r²SCAN single point (31 atoms, 24 k-points): 17 s on 4 vCPUs (Intel Xeon).", "r²SCAN single point (31 atoms, 96 k-points): 14 s on 16 vCPUs (Intel Xeon).", "r²SCAN single point with band energies, 3 runs (31 atoms, 24 k-points): from 5 s (bands at 15 k-points) to 25 s (bands at 64 k-points) on 16 vCPUs, summing to 41 s.", "HSE06 single point with band energies (31 atoms, 30 k-points, bands at 6 k-points): 3.1 min on 32 vCPUs (Intel Xeon).", "r²SCAN+SOC single point with band energies (31 atoms, 24 k-points, with a search for the band edges over many further k-points): 45 s on 16 vCPUs (Intel Xeon).", "r²SCAN+SOC single point with independent-particle optics (31 atoms, 60 k-points, 480-point k-mesh for the optics, 218 empty bands): 68 min on 16 vCPUs (Intel Xeon).", "r²SCAN single point with independent-particle optics, 2 runs (31 atoms, 183 bands): 36 s (48 k-points, 24-point k-mesh for the optics, k·p interpolation between the k-points) and 79 s (60 k-points, 480-point k-mesh for the optics) on 16 vCPUs (Intel Xeon).", "Together these used 21 vCPU-hours."]}}